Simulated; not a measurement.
{"formula": "AgCu2NbSe4", "space_group": "P-42m", "property": "point defect", "of": {"defect": "Mg on Cu's site"}, "method": {"name": "r²SCAN+rVV10 supercell at one k-point, searched from several starting structures in PBEsol, corrected for its size, and set against HSE06's band edges", "program": "VASP 6.6.1, with our DFT code for the band edges and the permittivity, our DFT code for the search for higher spins, and pydefect 0.10.1 for the correction"}, "notes": ["Charges from +1 to −1 were calculated, in a supercell of 48 atoms whose images lie 10.0 Å apart. There, at one mean-value k-point, away from Γ, VASP relaxed ten defect structures with PBEsol, and then, with r²SCAN+rVV10, the best at each charge that the defect held. A relaxation stops, often at its first step in the second functional, once it is predicted to gain under 4 meV more in the first or 8 meV in the second, and that gain is counted. One that runs out of steps may have up to 50 meV left. The size correction (after Kumagai and Oba) uses a static permittivity of 6.4 to 7.2 by axis.", "The remaining notes are on the crystal's structure and ground state.", "r²SCAN+rVV10 puts Cu's and Ag's filled d levels too high, so such a compound's gap is typically 0.6 to 1.1 eV too narrow, and can close."], "caution": "Some of these results are doubtful; see the notes after them.", "values": {"host_band_gap_eV": 2.02, "stable_charges": [1, 0, -1], "further_charges_may_be_stable": true, "transition_levels": [{"charges": "+1/0", "above_valence_band_eV": 1.38, "below_conduction_band_eV": 0.64}, {"charges": "0/-1", "above_valence_band_eV": 1.89, "below_conduction_band_eV": 0.13}], "formation_energy_with_fermi_level_at_valence_band_top_eV": {"+1": 0.64, "0": 2.02, "-1": 3.92}, "formation_energy_with_fermi_level_in_mid_gap_eV": 1.65, "growth_for_these_energies": {"favours_the_defect": "most", "chemical_potentials_from_elements_at_0_K_eV": {"Mg": -2.69, "Cu": -0.36}, "in_equilibrium_with": ["solid Ag₂Se from the Materials Project", "solid NbSe₂ from the Materials Project", "solid Cu₃NbSe₄ from the Materials Project", "solid MgSe from the Materials Project"]}, "unpaired_electrons": {"+1": 0, "0": 1, "-1": 2}, "capture_of_a_carrier": {"charge_before": 0, "captures": "hole", "zero_phonon_line_eV": 1.38, "relaxation_energy_eV": 0.05, "mean_phonon_energy_meV": null, "huang_rhys_factor": null, "classical_barrier_to_nonradiative_capture_eV": null, "emission_peak_if_radiative_eV": 1.34, "emission_width_at_300_K_eV": 0.12}}, "structure": {"cell": {"a": 5.649, "c": 6.034}, "sites": [["Ag", "1a", 0, 0, 0], ["Cu", "2f", 0.5, 0, 0.5], ["Nb", "1c", 0, 0, 0.5], ["Se", "4n", 0.2566, 0.2566, 0.274]], "relaxed_in": "r²SCAN+rVV10", "starting_structure": "a calculated one, made by putting other elements into a structure from the Materials Project or the Crystallography Open Database and relaxing it with the learned potential PET-OMat"}, "ground_state": {"method": "r²SCAN+rVV10", "program": "our DFT code", "energy_above_hull_meV_per_atom": 0, "magnetic_order": "none"}, "notes_on_the_results": {"notes": ["Aligned by the mean electrostatic potential, HSE06's valence-band top lies 0.42 eV below r²SCAN+rVV10's, and its conduction-band bottom 0.21 eV above r²SCAN+rVV10's, whose gap is 1.40 eV with the supercell's settings. Unless it is said below, a deep level stays put while those edges move, so its depth changes by that edge's shift.", "At a charge of +1, it has 4 Se at 2.55 Å and 2 Nb at 3.01 Å, where Cu had 4 Se at 2.42 Å and 2 Nb at 2.82 Å. At a charge of 0, with one unpaired electron and 84% of the atoms' spin on two Nb, it has 4 Se at 2.54 Å and 2 Nb at 3.01 Å, where Cu had 4 Se at 2.42 Å and 2 Nb at 2.82 Å. At a charge of −1, with two unpaired electrons and 77% of the atoms' spin on two Nb, it has 4 Se at 2.55 Å and 2 Nb at 2.97 Å, where Cu had 4 Se at 2.42 Å and 2 Nb at 2.82 Å.", "Where a closed shell's last filled and first empty orbitals lay close in energy and were at least partly localised, our DFT code relaxed it in r²SCAN+rVV10 both without spin and as a triplet. For the charge of −1, where they lay 0.09 eV apart, the triplet was then relaxed in VASP too, and there it lies 0.59 eV lower than the closed shell once the spread carriers have moved with the band edges (0.18 eV lower before), and so takes its place. No state with opposed spins and no net moment was sought.", "At a charge of 0 the defect can capture a hole from the valence-band top, which frees 1.38 eV. The atoms then move, by 0.8 amu^½ Å in mass-weighted distance, and give 0.05 eV to phonons, so the emission peaks at 1.34 eV. They relax too little within the cell for the phonons' energy to be told from noise, but by a classical estimate the band is 0.12 eV wide at half its height at 300 K. As it came, that energy is 26 meV, for a Huang–Rhys factor of 1.8, which is only for information. The two states' parabolas cross 9.4 eV up, which is the classical barrier to capture without light. Any error in HSE06's gap passes into these energies. With so little relaxation the barrier can't be told from noise either. In our tests in GaN, this method's emission peaks were 0.15 to 0.9 eV too low.", "At a charge of −1 the extra electrons spread widely from each of the search's usual starting structures that settled in PBEsol, whose conduction band lies too low. So four distorted starting structures were relaxed again at a k-point where that band lies 0.18 eV higher. None gave a settled structure with those electrons localised in the gap. The triplet at that charge comes from a separate test. A DX centre isn't ruled out.", "The level (0/−1) lies inside r²SCAN's own conduction band, and would leave the gap if it moved with that edge to HSE06's. Each charge's spin was chosen at a k-point that splits degenerate levels, and in PBEsol unless another came close there or a triplet was run as above, so a higher one may be the true one. Only the nearest neighbours are listed, so longer bonds may be left out."], "on_the_method": {"known_error": "Twenty donors' levels were 0.15 eV from measured ones on average, but the seven deeper than 0.1 eV were 0.4 off and the worst 1.4; formation energies were 0.5 eV off for Schottky and Frenkel pairs, nearly all in halides, and a like calculation of neutral oxygen vacancies was 0.8 eV off."}}, "run_times": {"this_property": ["Our DFT code, r²SCAN single point, 2 runs (8 atoms): 7 s (48 k-points) and 19 s (192 k-points) on 4 vCPUs (AMD EPYC).", "Our DFT code, r²SCAN single point with band energies, 2 runs (8 atoms, 48 k-points): 14 s (bands at 20 k-points) and 38 s (bands at 41 k-points) on 4 vCPUs.", "Our DFT code, HSE06 single point with band energies (8 atoms, 5×5×5 k-mesh, bands at 7 k-points): 2.3 min on 16 vCPUs (Intel Xeon).", "Our DFT code, r²SCAN single point with band energies (8 atoms, 5×5×5 k-mesh, bands at 4 k-points): 8 s on 4 vCPUs (AMD EPYC).", "Our DFT code, r²SCAN DFPT Γ-point phonons, permittivity and Born charges with their ground state (8 atoms, 5×5×5 k-mesh, further k-points of its own for the field's response): 36 s on 16 vCPUs (Intel Xeon).", "pydefect, finite-size charge corrections, 20 runs: 1 to 5 s each on 4 vCPUs (AMD EPYC), summing to 45 s.", "Our DFT code, r²SCAN+rVV10 relaxation of a supercell's atoms, to compare its spins, 2 runs (48 atoms, 1 k-point): 2.5 min (2 steps) and 5.2 min (spin-polarised, 3 steps) on 4 vCPUs (Intel Xeon).", "Its runs, timed or not, include those on the perfect crystal, and any on an element, but not those behind its hull of competing phases."]}}